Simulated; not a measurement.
{"series": "β-Hydride elimination from NiPr2 in Si(NiPr2)Z3, in the gas", "what_changes": "the ligand Z, which stays", "about": "These values are gathered from the members' own records, and the series may have further members that aren't given here. A pair of members is compared in the methods that have both. The methods disagree on it if two put it in opposite orders, each by more than any stated margin, and it's otherwise too close to tell if one is within that margin. Signs are counted likewise. A percentage is null where the mean size is within the margin. Agreement between methods doesn't show that they're right.", "quantities": [{"quantity": "the reaction's enthalpy at 298 K, in kJ/mol", "methods_and_checks": ["Single points, in Gaussian bases, on PBE0-D3(BJ) structures, with shared vibrational and spin–orbit terms. CCSD(T) is in a triple-zeta basis, with MP2's correction to quadruple zeta. A member may never have been made. The check that follows covers only the members that are marked as within it. On 16 measured enthalpies of reductive elimination (of H2, CH4, SiH4 or a halogen, mostly from groups 13 and 14), ωB97M-V is off by a mean of 11 kJ/mol (3.7%), and passes the marks that were set beforehand."], "members": [{"member": "SiH3(NiPr2) (Z = H)", "ωB97M-V": 107.8, "PBE0-D3(BJ)": 111.0, "r²SCAN-D4": 101.1, "ωB97M(2)": 105.5, "CCSD(T)": 104.4}, {"member": "SiMe3(NiPr2) (Z = Me)", "ωB97M-V": 115.9, "PBE0-D3(BJ)": 116.2, "r²SCAN-D4": 106.2, "ωB97M(2)": 112.2, "CCSD(T)": 112.7}, {"member": "SiF3(NiPr2) (Z = F)", "ωB97M-V": 146.4, "PBE0-D3(BJ)": 148.2, "r²SCAN-D4": 142.0, "ωB97M(2)": 141.6, "CCSD(T)": 140.6}, {"member": "SiCl3(NiPr2) (Z = Cl)", "ωB97M-V": 142.0, "PBE0-D3(BJ)": 143.8, "r²SCAN-D4": 133.0, "ωB97M(2)": 140.1, "CCSD(T)": 137.8}, {"member": "Si(NMe2)3(NiPr2) (Z = NMe2, dimethylamido)", "ωB97M-V": 126.7, "PBE0-D3(BJ)": 124.0, "r²SCAN-D4": 114.2, "ωB97M(2)": 120.6, "CCSD(T)": 121.2}, {"member": "Si(NiPr2)(OMe)3 (Z = OMe, methoxo)", "ωB97M-V": 144.0, "PBE0-D3(BJ)": 144.0, "r²SCAN-D4": 135.8, "ωB97M(2)": 139.0, "CCSD(T)": 139.1}], "agreement": {"margin": 4.0, "all methods": {"on_each_member's_sign": {"agree": 6, "disagree": 0}, "on_each_pair's_order": {"agree": 12, "disagree": 0, "too_close_to_tell": 3}}, "PBE0-D3(BJ) against ωB97M-V": {"on_each_member's_sign": {"agree": 6, "disagree": 0}, "on_each_pair's_order": {"agree": 13, "disagree": 0, "too_close_to_tell": 2}, "mean_difference": 0.733, "mean_absolute_difference_as_percent_of_the_mean_size": 1.3, "mean_absolute_difference_in_changes_between_members_as_percent_of_their_mean_size": 12.4}, "r²SCAN-D4 against ωB97M-V": {"on_each_member's_sign": {"agree": 6, "disagree": 0}, "on_each_pair's_order": {"agree": 13, "disagree": 0, "too_close_to_tell": 2}, "mean_difference": -8.42, "mean_absolute_difference_as_percent_of_the_mean_size": 6.5, "mean_absolute_difference_in_changes_between_members_as_percent_of_their_mean_size": 17.2}, "ωB97M(2) against ωB97M-V": {"on_each_member's_sign": {"agree": 6, "disagree": 0}, "on_each_pair's_order": {"agree": 12, "disagree": 0, "too_close_to_tell": 3}, "mean_difference": -3.97, "mean_absolute_difference_as_percent_of_the_mean_size": 3.0, "mean_absolute_difference_in_changes_between_members_as_percent_of_their_mean_size": 10.3}, "CCSD(T) against ωB97M-V": {"on_each_member's_sign": {"agree": 6, "disagree": 0}, "on_each_pair's_order": {"agree": 12, "disagree": 0, "too_close_to_tell": 3}, "mean_difference": -4.5, "mean_absolute_difference_as_percent_of_the_mean_size": 3.4, "mean_absolute_difference_in_changes_between_members_as_percent_of_their_mean_size": 6.8}}}, {"quantity": "the saddle point's enthalpy over the separate reactants at 298 K, in kJ/mol", "methods_and_checks": ["Single points, in Gaussian bases, on PBE0-D3(BJ) structures, with shared vibrational and spin–orbit terms. CCSD(T) is in a triple-zeta basis, with MP2's correction to quadruple zeta. A member may never have been made. The check that follows covers only the members that are marked as within it. A check on 9 measured activation energies (of β-hydride elimination from alkyls of B, Al and Ga, and of the decay of SiH4, Si2H6 and GeH4) missed its marks, as only 5 gave a saddle in PBE0. With ωB97M-V added for such saddles, 9 of the same cases give one, and ωB97M-V is off by a mean of 10 kJ/mol (6.3%), and most on Si2H6, whose saddle lies under its products. Its changes between like molecules are 83% off, and too few are clear for a verdict."], "members": [{"member": "SiH3(NiPr2) (Z = H)", "ωB97M-V": 291.4, "PBE0-D3(BJ)": 279.3, "r²SCAN-D4": 269.6, "ωB97M(2)": 296.2, "CCSD(T)": 296.6}, {"member": "SiMe3(NiPr2) (Z = Me)", "ωB97M-V": 322.0, "PBE0-D3(BJ)": 313.8, "r²SCAN-D4": 303.2, "ωB97M(2)": 324.0, "CCSD(T)": 323.5}, {"member": "SiF3(NiPr2) (Z = F)", "ωB97M-V": 272.8, "PBE0-D3(BJ)": 266.0, "r²SCAN-D4": 255.1, "ωB97M(2)": 278.2, "CCSD(T)": 285.2}, {"member": "SiCl3(NiPr2) (Z = Cl)", "ωB97M-V": 273.6, "PBE0-D3(BJ)": 262.2, "r²SCAN-D4": 253.3, "ωB97M(2)": 277.8, "CCSD(T)": 280.1}, {"member": "Si(NMe2)3(NiPr2) (Z = NMe2, dimethylamido)", "ωB97M-V": 309.9, "PBE0-D3(BJ)": 300.7, "r²SCAN-D4": 288.0, "ωB97M(2)": 309.2, "CCSD(T)": 311.4}, {"member": "Si(NiPr2)(OMe)3 (Z = OMe, methoxo)", "ωB97M-V": 285.6, "PBE0-D3(BJ)": 274.9, "r²SCAN-D4": 263.6, "ωB97M(2)": 287.5, "CCSD(T)": 291.5}], "agreement": {"margin": 4.0, "all methods": {"on_each_member's_sign": {"agree": 6, "disagree": 0}, "on_each_pair's_order": {"agree": 14, "disagree": 0, "too_close_to_tell": 1}}, "PBE0-D3(BJ) against ωB97M-V": {"on_each_member's_sign": {"agree": 6, "disagree": 0}, "on_each_pair's_order": {"agree": 14, "disagree": 0, "too_close_to_tell": 1}, "mean_difference": -9.73, "mean_absolute_difference_as_percent_of_the_mean_size": 3.3, "mean_absolute_difference_in_changes_between_members_as_percent_of_their_mean_size": 10.4}, "r²SCAN-D4 against ωB97M-V": {"on_each_member's_sign": {"agree": 6, "disagree": 0}, "on_each_pair's_order": {"agree": 14, "disagree": 0, "too_close_to_tell": 1}, "mean_difference": -20.4, "mean_absolute_difference_as_percent_of_the_mean_size": 7.0, "mean_absolute_difference_in_changes_between_members_as_percent_of_their_mean_size": 9.0}, "ωB97M(2) against ωB97M-V": {"on_each_member's_sign": {"agree": 6, "disagree": 0}, "on_each_pair's_order": {"agree": 14, "disagree": 0, "too_close_to_tell": 1}, "mean_difference": 2.93, "mean_absolute_difference_as_percent_of_the_mean_size": 1.1, "mean_absolute_difference_in_changes_between_members_as_percent_of_their_mean_size": 11.5}, "CCSD(T) against ωB97M-V": {"on_each_member's_sign": {"agree": 6, "disagree": 0}, "on_each_pair's_order": {"agree": 14, "disagree": 0, "too_close_to_tell": 1}, "mean_difference": 5.5, "mean_absolute_difference_as_percent_of_the_mean_size": 1.9, "mean_absolute_difference_in_changes_between_members_as_percent_of_their_mean_size": 19.5}}}]}